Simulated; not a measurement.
{"property": "how strain changes a hop's barrier", "host": "4H-SiC", "formula": "SiC", "defect": "an interstitial Co", "symbol": "Co_i", "method": "Plane-wave PAW DFT, in a supercell of 160 sites with one k-point away from Γ, Gaussian smearing of 0.01 eV and no symmetry, at 0 K and without vibrations, dispersion or spin–orbit coupling. The starts are the lowest form and the highest saddle of the lowest path for long-range travel that a search with elastic bands had found in r²SCAN, without strain and with an older build. r²SCAN relaxed the atoms to 0.005 eV/Å without strain, and to 0.01 at each strain of the series. The saddle, to twice those forces, came from a minimum-mode search that tested its curvature and order once but not its ends, and was mostly followed by relaxations across that mode and our own Newton steps along it. HSE06 and PBEsol each moved the atoms again, without strain. Each method has its own lattice and elastic constants, and its cutoff's middle is 570 eV in r²SCAN, 390 eV in HSE06 and 390 eV in PBEsol. Each relaxed cell was searched for lower electronic states, with an open shell's net spin held. A strained one starts from the unstrained structure and magnetic order, so another form may come lower under strain. Dipoles come from the stress less the perfect supercell's, averaged over the defect's own symmetry.", "known_error": "This kind missed its check against measurements. The main methods missed five measured migration volumes, all small, by 93% of their mean size on average. Only one was in a host with a gap, germanium, where r²SCAN has the right sign but over twice the size. No saddle's anisotropy was checked. A migration volume can depend on the supercell's size, mostly in oxides and Ge. In r²SCAN a larger supercell changed 13 of 77 migration volumes by over 10% and 0.5 Å³, with a median of 19% among those. Ten of them were among the 32 in oxides, and two among the five in Ge.", "definitions": "Strain and stress are positive in tension. The conventional cell's a lies along x and its b in the plane of x and y, and tensors are listed as xx, yy, zz, yz, xz and xy. The elastic dipole is minus the formation energy's slope in the strain, with the atoms' chemical potentials fixed. The relaxation volume is that energy's slope in the pressure, where 1 Å³ is 6.24 meV/GPa. It's the crystal's change of volume at a fixed number of sites. An atom's listed neighbours are only its nearest, and may leave out bonds that are over about a tenth longer. The barrier is the saddle's energy over the lowest form's, which needn't lie beside it, and leaves out the defect's formation. The migration dipole is the saddle's less the mean over the lowest form's orientations, and a positive migration volume means that pressure raises the barrier. Under biaxial strain the crystal is a film on the named plane with a free face, and under uniaxial stress a bar along the named direction with free sides, both by linear elasticity. Slopes are for the printed orientation under each equivalent plane or direction. The series takes at each sign the one that lowers the energy most, as if the defect could turn, and does so for the form and the saddle separately, so it gives the easiest copy of this hop, which needn't be enough for long-range travel. The barrier's slopes hold only while a strain splits the lowest form's orientations by less than kT.", "notes": ["This charge needn't be the stable one at a given Fermi level.", "Without strain, one such path runs only within one plane, or any equivalent one, and the search found none as low that spreads further.", "All the methods share a supercell and k-point that needn't have the host's symmetry. Where an unpaired electron has nearly equal orbitals to choose from, that can pick one or turn the dipole.", "At a biaxial strain of -2% in r²SCAN, the saddle may have changed its form, as an atom moved 0.32 Å.", "At some strains the program doubted the state or energy of the saddle (changed_orbitals)."], "host_crystal": {"space_group": "P6_3mc", "a_b_c_Å": {"r²SCAN": [3.078, 3.078, 10.077], "HSE06": [3.073, 3.073, 10.056], "PBEsol": [3.078, 3.078, 10.075]}, "volume_per_atom_Å3": {"r²SCAN": 10.33, "HSE06": 10.28, "PBEsol": 10.33}, "bulk_modulus_GPa": {"r²SCAN": 227, "HSE06": 233, "PBEsol": 222}, "elastic_constants_in_r²SCAN_GPa": {"C11": 525, "C12": 108, "C13": 51, "C33": 573, "C44": 172, "C66": 208}, "band_gap_eV": {"r²SCAN": 2.61, "HSE06": 3.15, "PBEsol": 2.12}, "gap_under_pressure_meV_per_GPa": {"r²SCAN": 2.3, "HSE06": 2.4, "PBEsol": 1.1}}, "lowest_form": {"charge": 0, "net_spin_μB": 1, "structure_in_r²SCAN": {"point_group_within_0.04_Å": "1", "in_words": "One Co lies between the sites, with 4 C at 1.93 to 2.05 Å and 6 Si at 2.19 to 2.33 Å. The largest moments, in μB, are 0.72 on Co.", "nearest_atoms_Å": ["Co 0.00 0.00 0.00", "C 1.64 0.88 0.52", "C 0.00 -1.91 0.54", "C -1.66 0.91 0.57", "C 0.01 -0.04 -2.05", "Si -0.06 1.81 1.23", "Si -1.61 -0.93 1.22", "Si 1.58 -0.97 1.23", "Si -1.60 0.88 -1.38", "Si 1.59 0.89 -1.41", "Si -0.02 -1.87 -1.40"]}, "Bader_charges_and_volumes_in_r²SCAN": "Co -0.09 e and 9.8 Å³; the perfect host's C -2.89 e and 16.5 Å³; the perfect host's Si +2.89 e and 4.2 Å³", "elastic_dipole_eV": {"r²SCAN": [12.5, 12.0, 12.8, 0.2, -0.8, -0.3], "HSE06": [12.7, 12.3, 12.8, 0.1, -0.8, -0.4], "PBEsol": [11.1, 10.8, 12.6, -0.3, -0.5, 0.3]}, "relaxation_volume_Å3": {"r²SCAN": 8.8, "HSE06": 8.7, "PBEsol": 8.3}}, "saddle": {"charge": 0, "net_spin_μB": 1, "structure_in_r²SCAN": {"point_group_within_0.04_Å": "1", "in_words": "One Co lies between the sites, with 3 C at 1.91 to 2.00 Å and 3 Si at 1.98 to 2.14 Å. The host's other largest moves are Si by 0.41 Å and C by 0.33 Å. The largest moments, in μB, are 0.88 on Co.", "nearest_atoms_Å": ["Co 0.00 0.00 0.00", "C 1.71 0.38 0.77", "C -0.18 -0.66 -1.79", "Si -0.34 -0.85 1.75", "C -1.77 0.23 0.89", "Si 1.68 0.36 -1.13", "Si -1.77 0.27 -1.17"]}, "Bader_charges_and_volumes_in_r²SCAN": "Co -0.43 e and 11.2 Å³", "elastic_dipole_eV": {"r²SCAN": [25.7, 14.0, 23.3, -3.2, -1.8, 4.4], "HSE06": [22.5, 11.1, 26.2, -1.6, -0.1, 0.4], "PBEsol": [24.2, 15.9, 17.3, -3.0, 0.3, 3.6]}, "relaxation_volume_Å3": {"r²SCAN": 14.8, "HSE06": 13.7, "PBEsol": 13.8}}, "hop": {"largest_moves_between_its_ends": "Co by (-0.1, -1.9, -0.7) Å", "barrier_eV": {"r²SCAN": 1.86, "HSE06": 1.82, "PBEsol": 1.98}, "migration_dipole_eV": {"r²SCAN": [13.4, 1.7, 10.5, -3.2, -1.8, 4.4], "HSE06": [10.0, -1.4, 13.4, -1.6, -0.1, 0.4], "PBEsol": [13.2, 5.0, 4.7, -3.0, 0.3, 3.6]}, "migration_volume_Å3": {"r²SCAN": 6.0, "HSE06": 5.1, "PBEsol": 5.5}, "slopes_of_the_barrier": {"meV_per_%_of_biaxial_strain": {"(0 0 1)": {"r²SCAN": -133, "HSE06": -59, "PBEsol": -172}}, "meV_per_%_of_strain_under_uniaxial_stress": {"[1 0 0]": {"r²SCAN": -123, "HSE06": -92, "PBEsol": -117}, "[1 1 0]": {"r²SCAN": -63, "HSE06": 6, "PBEsol": -80}, "[0 1 0]": {"r²SCAN": 28, "HSE06": 15, "PBEsol": -4}}}, "classical_rates_with_an_assumed_prefactor_of_1e13_per_s": {"at_400_°C": {"log10_of_hops_per_s": {"r²SCAN": -0.9, "HSE06": -0.7, "PBEsol": -1.8}, "factor_at_1_GPa_of_pressure": {"r²SCAN": 0.52, "HSE06": 0.58, "PBEsol": 0.55}, "range_of_the_methods_in_decades": 1.1}, "at_1000_°C": {"log10_of_hops_per_s": {"r²SCAN": 5.6, "HSE06": 5.8, "PBEsol": 5.2}, "factor_at_1_GPa_of_pressure": {"r²SCAN": 0.71, "HSE06": 0.75, "PBEsol": 0.73}, "range_of_the_methods_in_decades": 0.6}}}, "agreement_of_the_methods": "Each of the defect's volumes and slopes has 3 methods. Of the 7 that aren't close to zero, they differ on the sign of 2 (the uniaxial slope for the barrier on [1 1 0] and the uniaxial slope for the barrier on [0 1 0]), and their range is a median 25% of the largest size.", "series_in_r²SCAN": {"hydrostatic_pressure": {"volume_change_%": [-1.5, 0.0, 1.5], "pressure_GPa": [3.51, 0.0, -3.3], "lowest_form": {"change_in_formation_energy_meV": [191, 0, -183], "mean_distance_from_Co_to_its_4_nearest_C_Å": [1.976, 1.985, 1.995]}, "saddle": {"change_in_formation_energy_meV": [320, 0, -311], "mean_distance_from_Co_to_its_3_nearest_C_Å": [1.932, 1.942, 1.953]}, "barrier_eV": [1.986, 1.858, 1.73]}, "biaxial_strain_on_(0 0 1)": {"strain_%": [-2.0, -1.0, 0.0, 1.0, 2.0], "stress_GPa": [-13.58, -6.51, 0.0, 5.98, 11.45], "volume_change_per_unit_strain": 1.82, "lowest_form": {"change_in_formation_energy_meV": [451, 224, 0, -222, -446], "mean_distance_from_Co_to_its_4_nearest_C_Å": [1.964, 1.974, 1.985, 1.997, 2.011]}, "saddle": {"change_in_formation_energy_meV": [547, 311, 0, -404, -840], "mean_distance_from_Co_to_its_3_nearest_C_Å": [1.916, 1.918, 1.942, 1.961, 1.978]}, "barrier_eV": [1.953, 1.945, 1.858, 1.676, 1.464]}, "uniaxial_stress_along_[1 0 0]_unless_another_is_named": {"strain_%": [-1.0, 0.0, 1.0], "stress_GPa": [-5.12, 0.0, 4.86], "volume_change_per_unit_strain": 0.73, "lowest_form": {"direction": ["[1 1 0]", null, "[1 0 0]"], "change_in_formation_energy_meV": [84, 0, -94], "mean_distance_from_Co_to_its_4_nearest_C_Å": [1.982, 1.985, 1.99]}, "saddle": {"direction": ["[0 1 0]", null, "[1 0 0]"], "change_in_formation_energy_meV": [60, 0, -225], "mean_distance_from_Co_to_its_3_nearest_C_Å": [1.942, 1.942, 1.957]}, "barrier_eV": [1.833, 1.858, 1.726]}}, "run_times": ["r²SCAN relaxation and search for lower states of the perfect supercell, in the DFT code (160 atoms): 89 s on 8 vCPUs (AMD EPYC).", "r²SCAN relaxation and search for lower states, in the DFT code (161 atoms): 215 s on 8 vCPUs (AMD EPYC).", "r²SCAN relaxations and searches for lower states under strain of the perfect supercell, in the DFT code, 5 runs (160 atoms): 114 to 222 s each on 8 vCPUs (AMD EPYC).", "r²SCAN relaxations and searches for lower states under strain, in the DFT code (161 atoms): 1,566 s on 8 vCPUs (AMD EPYC).", "r²SCAN saddle search and search for lower states, in the DFT code (161 atoms): 1,000 s on 8 vCPUs (AMD EPYC).", "r²SCAN saddle searches and searches for lower states under strain, in the DFT code (161 atoms): 7,395 s on 8 vCPUs (AMD EPYC).", "HSE06 relaxation and search for lower states of the perfect supercell, in the DFT code (160 atoms): 23 s on one H100.", "HSE06 relaxation and search for lower states, in the DFT code (161 atoms): 29 s on one H200.", "HSE06 saddle search and search for lower states, in the DFT code (161 atoms): 178 s on one H200.", "PBEsol relaxation and search for lower states of the perfect supercell, in the DFT code (160 atoms): 33 s on 8 vCPUs (AMD EPYC).", "PBEsol relaxation and search for lower states, in the DFT code (161 atoms): 98 s on 8 vCPUs (AMD EPYC).", "PBEsol saddle search and search for lower states, in the DFT code (161 atoms): 489 s on 8 vCPUs (AMD EPYC)."]}